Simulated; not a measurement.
{"material": "amorphous Dy₀.₉Ta₀.₁O₀.₉₇N₀.₄₂ on GaN", "family": "amorphous insulators on GaN and silicon carbide", "design": {"channel": "GaN", "host": "Dy", "guest": "Ta", "share": 0.1, "nitrogen": 0.3}, "what": "one cell of amorphous Dy₀.₉Ta₀.₁O₀.₉₇N₀.₄₂", "formula": "Dy37Ta4N17O40", "method": "Quenched from the melt with the learned potential PET-MAD, which also gave the vibrations, and relaxed with its cell in r²SCAN (our DFT code). The gap with vibrations is from one snapshot, so its difference from the gap at rest is noisy. A gap is at Γ. It passes over one filled level for every 20 anions, and up to as many empty ones that are spread over fewer than ten atoms. The optical permittivity is from r²SCAN in VASP.", "check_against_measurements": {"summary": "Barriers for holes were compared with 18 photoemission values from three groups, mostly of simple oxides on GaN. A change of insulator within one group's values was 0.63 eV off, against 1.03 eV for predicting no change, but among the metal oxides alone it was hardly better than predicting no change. Barriers for electrons failed the same check (1.6 eV off, no better than no change), and oxynitrides, the interface's own dipole and the other properties are unchecked.", "properties": {"barrier for holes": {"bar": "missed, with an error in a change of 0.63 eV, where 0.5 was allowed and predicting no change gives 1.03", "least_change_taken_as_resolved": "0.65 eV"}}, "failed": {"barrier for electrons": "an error in a change of 1.63 eV, against a bar of 0.50 and 1.60 for predicting no change"}}, "known_limit": "Against 12 measured cases on GaN and SiC, ten of this method's conduction edges were within about 0.8 eV, as often high as low. MgO's was about 3 eV too low, and that of an oxide of Al and Ti 1.5 eV too high. So a change in the barrier for electrons between insulators was no better than predicting none. Where our DFT code holds a lanthanide's 4f shell in the core, it uses pslibrary's PAW files with an added f projector. That projector was set by agreement with VASP, so a repeat in VASP isn't wholly independent.", "caveats": ["The learned potential treated Dy as Y. DFT has Dy with its 4f shell in the core, so the edges leave out any 4f levels.", "By our own rule, a cell is partly crystallised if its cations' strongest Bragg peak is over half a perfect crystal's. Glassy ones have 0.15 to 0.4 of it, and some lie between.", "The hybrid's gaps of these glasses can miss those of real films by about 2 eV either way. Silica's is 9.9 eV against a measured 8.9 (Afanas'ev and Stesmans, 2000), and MgO's barriers on GaN are 2.3 eV for holes and 0.1 for electrons, against a measured 1.2 and 2.8 (Supardan and colleagues, 2019)."], "quench_ps": 14.1, "partly_crystallised": false, "density_g_cm3": 8.331, "optical_permittivity_zz": 4.631, "gap_ev": {"r2scan": 2.703, "hse06": 3.448, "dielectric_dependent_pbe0": 3.917, "dielectric_dependent_pbe0_with_vibrations": 3.703}, "cations": {"Dy": {"anions_around": 5.838, "median_bond_angstrom": 2.307}, "Ta": {"anions_around": 4.75, "median_bond_angstrom": 1.945}}, "largest_force_left_ev_angstrom": 0.046, "structure_from_learned_potential": {"lattice_angstrom": [[11.542, 0.0, 0.0], [0.0, 11.542, 0.0], [0.0, 0.0, 11.542]], "sites_fractional": [["O", 0.9482, 0.2186, 0.8017], ["N", 0.1099, 0.0099, 0.7582], ["O", 0.4545, 0.0173, 0.8975], ["N", 0.9898, 0.1025, 0.2792], ["Dy", 0.2893, 0.9157, 0.8278], ["Dy", 0.4172, 0.0994, 0.3006], ["O", 0.3124, 0.3357, 0.0982], ["Dy", 0.1534, 0.8239, 0.4419], ["Dy", 0.9709, 0.3306, 0.6408], ["O", 0.3288, 0.4958, 0.4955], ["O", 0.2463, 0.0835, 0.2057], ["Dy", 0.7733, 0.1131, 0.7237], ["O", 0.6045, 0.4998, 0.2144], ["O", 0.9316, 0.3332, 0.0864], ["O", 0.5855, 0.4839, 0.5167], ["Dy", 0.1212, 0.6385, 0.8155], ["Dy", 0.7047, 0.39, 0.6279], ["O", 0.1958, 0.0043, 0.9774], ["Dy", 0.0853, 0.9718, 0.1559], ["Dy", 0.7689, 0.4245, 0.1493], ["N", 0.0771, 0.768, 0.636], ["O", 0.0964, 0.368, 0.2989], ["Dy", 0.7778, 0.6456, 0.8377], ["N", 0.5355, 0.9705, 0.3692], ["Dy", 0.5241, 0.6422, 0.6406], ["Dy", 0.1513, 0.1884, 0.3394], ["Dy", 0.6029, 0.1156, 0.9981], ["N", 0.8127, 0.2222, 0.5594], ["Dy", 0.1902, 0.5162, 0.3619], ["O", 0.8772, 0.9592, 0.6409], ["O", 0.3181, 0.189, 0.4438], ["Ta", 0.9991, 0.8795, 0.726], ["Ta", 0.256, 0.4565, 0.6412], ["Dy", 0.8302, 0.8954, 0.9903], ["Dy", 0.5897, 0.8769, 0.8221], ["Dy", 0.9454, 0.0711, 0.474], ["Dy", 0.4931, 0.3473, 0.1554], ["N", 0.0588, 0.2361, 0.5086], ["Dy", 0.4465, 0.339, 0.4841], ["N", 0.1297, 0.8022, 0.2381], ["O", 0.8844, 0.8479, 0.1672], ["Dy", 0.6727, 0.1636, 0.4282], ["Dy", 0.2044, 0.134, 0.6035], ["Dy", 0.1262, 0.3897, 0.1044], ["Dy", 0.952, 0.6219, 0.5598], ["N", 0.5728, 0.7357, 0.4861], ["O", 0.4933, 0.479, 0.9867], ["O", 0.2117, 0.5448, 0.185], ["O", 0.3539, 0.0376, 0.672], ["O", 0.3054, 0.5477, 0.767], ["O", 0.1289, 0.0068, 0.478], ["N", 0.6762, 0.7635, 0.9582], ["N", 0.3125, 0.3049, 0.6823], ["O", 0.7739, 0.2716, 0.2863], ["N", 0.1012, 0.4943, 0.9413], ["Dy", 0.7271, 0.9045, 0.2649], ["Dy", 0.8676, 0.158, 0.1485], ["O", 0.4749, 0.1488, 0.1298], ["O", 0.4527, 0.2623, 0.904], ["Dy", 0.6894, 0.6018, 0.384], ["O", 0.669, 0.2667, 0.8053], ["N", 0.1632, 0.2431, 0.9394], ["N", 0.963, 0.0523, 0.0085], ["O", 0.0698, 0.6384, 0.4152], ["Dy", 0.9504, 0.7023, 0.2716], ["Ta", 0.0676, 0.1128, 0.8953], ["O", 0.5663, 0.2423, 0.5836], ["O", 0.8657, 0.5252, 0.2727], ["O", 0.6092, 0.4995, 0.7659], ["O", 0.8478, 0.4639, 0.5126], ["O", 0.7216, 0.0319, 0.1234], ["O", 0.616, 0.9996, 0.6559], ["O", 0.7747, 0.0034, 0.4183], ["N", 0.7512, 0.4865, 0.963], ["O", 0.6403, 0.7361, 0.2431], ["O", 0.718, 0.0129, 0.8789], ["Dy", 0.7274, 0.8499, 0.5447], ["Dy", 0.314, 0.1414, 0.0293], ["O", 0.6834, 0.7395, 0.7037], ["N", 0.9374, 0.7809, 0.8477], ["Ta", 0.6214, 0.4038, 0.9056], ["N", 0.838, 0.734, 0.4327], ["Dy", 0.454, 0.9197, 0.5617], ["O", 0.5191, 0.2644, 0.3316], ["Dy", 0.9379, 0.3948, 0.9041], ["Dy", 0.3117, 0.3934, 0.9034], ["Dy", 0.2354, 0.7097, 0.102], ["Dy", 0.4716, 0.1726, 0.7374], ["N", 0.0977, 0.4882, 0.631], ["O", 0.4144, 0.7318, 0.1458], ["O", 0.2257, 0.7576, 0.913], ["O", 0.6495, 0.2959, 0.0498], ["Dy", 0.5737, 0.6534, 0.0829], ["O", 0.8708, 0.4872, 0.7446], ["O", 0.4378, 0.8059, 0.7219], ["Dy", 0.4695, 0.7911, 0.3255], ["Dy", 0.9159, 0.353, 0.3776], ["O", 0.3325, 0.8164, 0.4565]]}, "structure_after_r2scan": {"lattice_angstrom": [[11.553, -0.312, 0.263], [-0.312, 11.306, 0.046], [0.263, 0.046, 11.634]], "sites_fractional": [["O", 0.9604, 0.2116, 0.8053], ["N", 0.1172, 0.0068, 0.7649], ["O", 0.4622, 0.0188, 0.8986], ["N", 0.006, 0.1109, 0.2767], ["Dy", 0.2929, 0.921, 0.827], ["Dy", 0.4166, 0.0866, 0.3042], ["O", 0.2903, 0.3062, 0.1642], ["Dy", 0.1502, 0.8186, 0.4474], ["Dy", 0.9841, 0.3231, 0.6436], ["O", 0.3119, 0.4772, 0.4449], ["O", 0.2479, 0.0648, 0.2137], ["Dy", 0.7804, 0.1118, 0.727], ["O", 0.602, 0.4921, 0.2295], ["O", 0.9286, 0.3366, 0.0778], ["O", 0.5713, 0.4855, 0.5316], ["Dy", 0.1318, 0.6356, 0.7947], ["Dy", 0.7028, 0.3925, 0.633], ["O", 0.1983, 0.9988, 0.9831], ["Dy", 0.0848, 0.9675, 0.1631], ["Dy", 0.764, 0.4192, 0.153], ["N", 0.074, 0.7629, 0.6369], ["O", 0.0859, 0.3918, 0.2822], ["Dy", 0.7724, 0.6482, 0.8402], ["N", 0.5441, 0.9709, 0.3738], ["Dy", 0.5168, 0.6385, 0.6568], ["Dy", 0.17, 0.2173, 0.3199], ["Dy", 0.6118, 0.1086, 0.0091], ["N", 0.8203, 0.2336, 0.5628], ["Dy", 0.1924, 0.546, 0.317], ["O", 0.8807, 0.9634, 0.6441], ["O", 0.3175, 0.179, 0.4389], ["Ta", 0.0006, 0.8819, 0.722], ["Ta", 0.2453, 0.4631, 0.6011], ["Dy", 0.8313, 0.895, 0.9954], ["Dy", 0.592, 0.8745, 0.8295], ["Dy", 0.9528, 0.08, 0.467], ["Dy", 0.4827, 0.3438, 0.1661], ["N", 0.0739, 0.2431, 0.5013], ["Dy", 0.4471, 0.3355, 0.4819], ["N", 0.1371, 0.7884, 0.2423], ["O", 0.8931, 0.8532, 0.1717], ["Dy", 0.6727, 0.1627, 0.433], ["Dy", 0.2086, 0.1295, 0.5939], ["Dy", 0.1249, 0.3885, 0.0846], ["Dy", 0.9416, 0.6194, 0.5645], ["N", 0.5689, 0.7394, 0.4994], ["O", 0.4974, 0.4779, 0.0091], ["O", 0.2147, 0.5523, 0.1347], ["O", 0.3587, 0.0418, 0.6721], ["O", 0.3116, 0.5611, 0.7168], ["O", 0.1112, 0.9922, 0.4969], ["N", 0.6735, 0.762, 0.9635], ["N", 0.292, 0.3161, 0.6677], ["O", 0.7835, 0.2708, 0.2919], ["N", 0.1002, 0.4754, 0.9055], ["Dy", 0.733, 0.9049, 0.2746], ["Dy", 0.8793, 0.1593, 0.1564], ["O", 0.4737, 0.1417, 0.1321], ["O", 0.438, 0.2751, 0.898], ["Dy", 0.6853, 0.5961, 0.3948], ["O", 0.6669, 0.2598, 0.8144], ["N", 0.1766, 0.2412, 0.9454], ["N", 0.9691, 0.0531, 0.0154], ["O", 0.057, 0.6258, 0.4136], ["Dy", 0.9459, 0.7033, 0.2766], ["Ta", 0.0762, 0.1096, 0.8999], ["O", 0.5639, 0.242, 0.5836], ["O", 0.8566, 0.5285, 0.2696], ["O", 0.6029, 0.497, 0.7759], ["O", 0.8165, 0.4828, 0.4984], ["O", 0.7279, 0.0299, 0.129], ["O", 0.6201, 0.0065, 0.6663], ["O", 0.778, 0.0082, 0.4233], ["N", 0.7497, 0.4868, 0.9652], ["O", 0.6433, 0.7332, 0.2539], ["O", 0.7265, 0.0109, 0.8849], ["Dy", 0.7309, 0.8511, 0.5508], ["Dy", 0.3141, 0.1435, 0.0407], ["O", 0.6801, 0.7412, 0.7104], ["N", 0.9305, 0.789, 0.8471], ["Ta", 0.6134, 0.4028, 0.9152], ["N", 0.8382, 0.7408, 0.4368], ["Dy", 0.4598, 0.9168, 0.5679], ["O", 0.5259, 0.255, 0.3348], ["Dy", 0.9242, 0.393, 0.8953], ["Dy", 0.2913, 0.3828, 0.8513], ["Dy", 0.2504, 0.7308, 0.0911], ["Dy", 0.4877, 0.1636, 0.7472], ["N", 0.092, 0.4964, 0.6244], ["O", 0.4198, 0.7318, 0.1604], ["O", 0.233, 0.7519, 0.903], ["O", 0.639, 0.2938, 0.0552], ["Dy", 0.5755, 0.6489, 0.0979], ["O", 0.8631, 0.4862, 0.7311], ["O", 0.4383, 0.8091, 0.7308], ["Dy", 0.4732, 0.7867, 0.339], ["Dy", 0.9154, 0.3713, 0.382], ["O", 0.3295, 0.8253, 0.4623]]}, "run_times": ["r²SCAN and HSE06 on the channel's crystal in our DFT code (4 atoms): 11 s on 16 vCPUs (Intel Xeon).", "melt, quench and vibrations of the glass with PET-MAD, 6 runs (98 atoms): 1,580 to 2,292 s each on 4 vCPUs (AMD EPYC).", "r²SCAN relaxation of the glass in our DFT code, 6 runs (98 atoms): 202 to 659 s each on 16 vCPUs (AMD EPYC, Intel Xeon).", "levels of the glass in our DFT code, once with HSE06 and twice with dielectric-dependent PBE0, 6 runs (98 atoms): 335 to 746 s each on 16 vCPUs (AMD EPYC, Intel Xeon).", "melt and quench of the insulator on the channel with PET-MAD, 10 runs (283 atoms): 900 to 1,745 s each on 16 vCPUs (AMD EPYC, Intel Xeon).", "r²SCAN relaxation of the stack in our DFT code, 10 runs (373 atoms): 430 to 2,087 s each on 16 vCPUs (AMD EPYC, Intel Xeon)."]}